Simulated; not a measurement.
{"reaction": "AlEt2Cl + HF → AlEt2F + HCl", "what": "Exchange of Cl in chlorodiethylaluminium with HF, in the gas", "ligands": {"Et": "ethyl"}, "about": "Each species is calculated as one uncharged molecule in vacuum, in its lowest form found, whatever its form in a real solid, liquid or vapour. Molecules are chosen to fill series, and some have never been made.", "series": ["Exchange of Cl in AlClZ2 with HF, in the gas", "Exchange of Cl in AlEt2Cl with a co-reactant, in the gas"], "method": {"program": "The DFT code, in Gaussian basis sets, with all electrons and scalar relativity (X2C).", "structures": "Shapes, conformers and spins were searched with the learned potential OrbMol-v2. The lowest few of each spin were then relaxed in PBE0-D3(BJ), which also gave the harmonic vibrations. That used x2c-TZVPPall on C and H, and the energies' basis on other atoms.", "energies": "Single points on those structures, each with a search for lower electronic states, in x2c-TZVPPall (quadruple zeta from K on) with added diffuse functions, and with no counterpoise correction. Open shells are unrestricted, and so is a singlet where that lowers it. Each species has the spin that is lowest in ωB97M-V, which is the main method. ωB97M(2) is a double hybrid.", "CCSD(T)": "On restricted Hartree–Fock orbitals, in x2c-TZVPPall, plus MP2's change on going to x2c-QZVPPall with added diffuse functions. Hf to Hg instead have cc-pwCVTZ-PP and cc-pwCVQZ-PP, with core potentials. The valence is correlated, with any shells just under it, and the rest is frozen. It isn't extrapolated to a complete basis.", "thermal_terms": "An ideal gas at 1 bar, of rigid rotors with PBE0-D3(BJ)'s unscaled harmonic vibrations. The entropy of modes under about 100 cm⁻¹ is damped by Grimme's formula. Only one conformer counts, so entropies and free energies of floppy molecules are rough. All the methods share these terms, and the spin–orbit shift.", "charges_and_bond_orders": "Intrinsic charges and spin populations come from the DFT code's own form of intrinsic atomic orbitals, and bond orders are Wiberg–Mayer indices in similar orbitals.", "spin_orbit_coupling": "Only degenerate radicals' first-order lowering is counted, from their PBE0 orbitals, or for a free atom from the DFT code's built-in PBE atom."}, "check_against_measurements": "On 30 measured exchange enthalpies (nearly all the mean, per ligand, of replacing all of a centre's halides, methyls or hydrides with HF or water), ωB97M-V is off by a mean of 5 kJ/mol (11%), and passes the marks that were set beforehand. Its changes between like molecules are 19% off, and 58 of the 58 clear ones have the right sign. The other methods' mean errors are PBE0-D3(BJ) 15% on 32, r²SCAN-D4 10% on 32, ωB97M(2) 9.7%, CCSD(T) 7.6%. Cases that the two ωB97M functionals were probably fitted to don't count for those.", "check_of_the_search": "Of 139 random reactions that were searched again, with 2.5 times the effort and other random starts, 0 of 263 species and 2 of 32 saddles came out over 4 kJ/mol lower. The largest fall in a barrier was 41 kJ/mol (13%). The reaction enthalpies moved by a mean of 0.1 kJ/mol (0.04%). That leaves out 1 whose repeat hadn't ended.", "products_less_reactants": {"enthalpy_at_298_K_kJ_per_mol": {"ωB97M-V": -19.9, "PBE0-D3(BJ)": -13.8, "r²SCAN-D4": -21.0, "ωB97M(2)": -19.9, "CCSD(T)": -21.5}, "agreement": "The 5 values agree on its sign. They span 8 kJ/mol, or 39% of ωB97M-V's.", "its_parts_kJ_per_mol": {"ωB97M-V electronic energy": -14.5, "spin–orbit shift": 0.0, "PBE0-D3(BJ) zero-point energy": -4.7, "heating to 298 K": -0.7}, "PBE0-D3(BJ)_entropy_at_298_K_J_per_mol_K": 8, "ωB97M-V_Gibbs_energy_at_1_bar_kJ_per_mol": {"298 K": -22, "500 K": -24, "700 K": -25}, "D3(BJ)_dispersion's_part_of_PBE0's_value_kJ_per_mol": 3.9}, "barrier": {"path": "One step, in the reactant's spin, in which one molecule of the co-reactant binds to the centre, and passes a hydrogen to the leaving ligand's donor atom. No other mechanism was searched, and one may be faster. Any complex of the two reactants isn't calculated here. Where a Lewis acid meets a base such as NH3 or H2O, the barrier from their complex can be higher by 100 kJ/mol or more.", "search": "It's the lowest found in 32 tries with the learned potential OrbMol-v2, refined in PBE0-D3(BJ). Only the potential's own saddle, which lies close by, was followed downhill to both sides.", "check_against_measurements": "This kind of step is unchecked, as the check had no such case. A check on 9 measured activation energies (of β-hydride elimination from alkyls of B, Al and Ga, and of the decay of SiH4, Si2H6 and GeH4) missed its marks, as only 5 gave a saddle in PBE0. With ωB97M-V added for such saddles, 9 of the same cases give one, and ωB97M-V is off by a mean of 10 kJ/mol (6.3%), and most on Si2H6, whose saddle lies under its products. Its changes between like molecules are 83% off, and too few are clear for a verdict.", "notes": ["The saddle lies below the separate reactants, which first bind to each other.", "In enthalpy the saddle lies below the separate products, so parting those takes more than this barrier."], "from_the_separate_reactants_to_the_saddle_without_tunnelling": {"enthalpy_at_298_K_kJ_per_mol": {"ωB97M-V": -38.9, "PBE0-D3(BJ)": -42.4, "r²SCAN-D4": -53.7, "ωB97M(2)": -34.3, "CCSD(T)": -33.5}, "agreement": "The 5 values agree on its sign. They span 20 kJ/mol, or 52% of ωB97M-V's.", "its_parts_kJ_per_mol": {"ωB97M-V electronic energy": -30.6, "spin–orbit shift": 0.0, "PBE0-D3(BJ) zero-point energy": -2.6, "heating to 298 K": -5.7}, "PBE0-D3(BJ)_entropy_at_298_K_J_per_mol_K": -149, "ωB97M-V_Gibbs_energy_at_1_bar_kJ_per_mol": {"298 K": 6, "500 K": 37, "700 K": 68}, "D3(BJ)_dispersion's_part_of_PBE0's_value_kJ_per_mol": -5.7}, "saddle_in_PBE0-D3(BJ)": {"imaginary_wavenumber_cm⁻¹": 438, "breaking": [{"bond": "F–H", "length_Å": 1.274, "order": 0.27}, {"bond": "Al–Cl", "length_Å": 2.439, "order": 0.42}], "forming": [{"bond": "Cl–H", "length_Å": 1.461, "order": 0.58}, {"bond": "Al–F", "length_Å": 1.804, "order": 0.41}], "moving_hydrogen's_intrinsic_charge_e": 0.33, "centre's_intrinsic_charge_e": 1.2, "atoms_Å": "Al 0.000 0.000 0.000; C -1.159 -0.549 2.662; C -0.730 -1.202 1.348; H -0.319 -0.056 3.157; H -1.570 -1.276 3.367; H -1.924 0.214 2.501; H -1.580 -1.727 0.895; H 0.011 -1.987 1.540; C 1.220 0.744 -2.587; C 0.684 -0.433 -1.772; H 0.453 1.506 -2.743; H 2.055 1.233 -2.081; H 1.574 0.433 -3.573; H 1.460 -1.200 -1.658; H -0.123 -0.934 -2.323; Cl 1.585 1.501 1.088; F -0.798 1.617 0.037; H 0.284 1.966 0.613"}}, "rates": {"method": "Transition-state theory for this one path, with no tunnelling or recrossing, for a free precursor molecule in 100 Pa of the co-reactant. It's capped where the step or its reverse would outrun the collisions of hard spheres 5 Å across. Where the two bind by over about 90 kJ/mol, most of the precursor can be held as their complex, and reacts more slowly than this. It's the forward rate alone, in the high-pressure limit, so a small molecule at a reactor's pressure can be far slower, and a surface far faster. The rates aren't checked against measurements, and an error of 10 kJ/mol changes one 8-fold at 300 °C. The methods share their entropies, whose error can be tenfold too, and isn't in the spread.", "200 °C": {"log10_of_the_rate_per_s": {"ωB97M-V": 6.4, "PBE0-D3(BJ)": 6.8, "r²SCAN-D4": 7.0, "ωB97M(2)": 5.9, "CCSD(T)": 5.8}, "spread_across_methods_in_powers_of_ten": 1.2, "at the cap that the reactants' meeting sets": ["r²SCAN-D4"], "in_ωB97M-V": {"set_by": "the saddle", "ΔH_kJ_per_mol": -40, "log10_of_the_prefactor_of_exp(−ΔH/RT)_per_s": 2.0}}, "300 °C": {"log10_of_the_rate_per_s": {"ωB97M-V": 5.7, "PBE0-D3(BJ)": 6.0, "r²SCAN-D4": 6.9, "ωB97M(2)": 5.3, "CCSD(T)": 5.2}, "spread_across_methods_in_powers_of_ten": 1.7, "at the cap that the reactants' meeting sets": ["r²SCAN-D4"], "in_ωB97M-V": {"set_by": "the saddle", "ΔH_kJ_per_mol": -40, "log10_of_the_prefactor_of_exp(−ΔH/RT)_per_s": 2.1}}, "400 °C": {"log10_of_the_rate_per_s": {"ωB97M-V": 5.2, "PBE0-D3(BJ)": 5.5, "r²SCAN-D4": 6.4, "ωB97M(2)": 4.9, "CCSD(T)": 4.8}, "spread_across_methods_in_powers_of_ten": 1.6, "in_ωB97M-V": {"set_by": "the saddle", "ΔH_kJ_per_mol": -40, "log10_of_the_prefactor_of_exp(−ΔH/RT)_per_s": 2.2}}}, "species": [{"species": "AlEt2Cl", "name": "chlorodiethylaluminium", "formula": "C4H10AlCl", "spin": "singlet", "starts_relaxed": {"by the learned potential": 32, "by DFT, until clearly higher": 3}, "in_PBE0-D3(BJ)": {"bonds_to_the_centre": [{"ligand": "Et", "count": 2, "distances_Å": {"Al–C": 1.952}, "bond_order": 0.82, "relaxed_force_constant_N_per_m": 226, "ligand's_intrinsic_charge_e": -0.35}, {"ligand": "Cl", "count": 1, "distances_Å": {"Al–Cl": 2.116}, "bond_order": 0.94, "relaxed_force_constant_N_per_m": 231, "ligand's_intrinsic_charge_e": -0.39}], "angles_degrees": {"C–Al–C": [125], "C–Al–Cl": [117, 118]}, "centre's_charge_e": {"intrinsic": 1.09, "Bader": 2.29}, "dipole_moment_D": 2.15, "highest_filled_level_eV": -7.33, "orbital_gap_eV": 6.66, "zero_point_energy_kJ_per_mol": 343.1, "entropy_at_298_K_J_per_mol_K": 403, "strongest_harmonic_infrared_bands_[cm⁻¹,km/mol]": [[629, 142], [650, 62], [3040, 85], [3105, 56], [3118, 48]], "atoms_Å": "Al 0.000 0.000 0.000; C -1.212 -0.624 2.640; C -1.010 -1.144 1.218; H -0.259 -0.453 3.144; H -1.787 -1.323 3.253; H -1.741 0.331 2.646; H -1.979 -1.345 0.743; H -0.510 -2.121 1.235; C 1.239 0.587 -2.637; C 0.426 -0.441 -1.853; H 0.726 1.549 -2.689; H 2.206 0.776 -2.167; H 1.431 0.261 -3.662; H 0.940 -1.410 -1.845; H -0.525 -0.645 -2.362; Cl 0.682 1.860 0.745"}}, {"species": "HF", "name": "hydrogen fluoride", "formula": "HF", "smiles": "F", "spin": "singlet"}, {"species": "AlEt2F", "name": "diethylfluoroaluminium", "formula": "C4H10AlF", "spin": "singlet", "starts_relaxed": {"by the learned potential": 32, "by DFT, until clearly higher": 3}, "in_PBE0-D3(BJ)": {"bonds_to_the_centre": [{"ligand": "Et", "count": 2, "distances_Å": {"Al–C": 1.951}, "bond_order": 0.81, "relaxed_force_constant_N_per_m": 228, "ligand's_intrinsic_charge_e": -0.37}, {"ligand": "F", "count": 1, "distances_Å": {"Al–F": 1.661}, "bond_order": 0.66, "relaxed_force_constant_N_per_m": 422, "ligand's_intrinsic_charge_e": -0.61}], "angles_degrees": {"C–Al–C": [125], "C–Al–F": [117, 118]}, "centre's_charge_e": {"intrinsic": 1.34, "Bader": 2.35}, "dipole_moment_D": 1.93, "highest_filled_level_eV": -7.26, "orbital_gap_eV": 6.73, "zero_point_energy_kJ_per_mol": 345.2, "entropy_at_298_K_J_per_mol_K": 398, "strongest_harmonic_infrared_bands_[cm⁻¹,km/mol]": [[625, 62], [676, 107], [822, 140], [3037, 83], [3102, 90]], "atoms_Å": "Al 0.000 0.000 0.000; C -0.289 -1.198 2.673; C -0.466 -1.482 1.181; H -0.554 -2.059 3.291; H 0.743 -0.934 2.916; H -0.912 -0.363 3.003; H -1.501 -1.776 0.967; H 0.131 -2.352 0.885; C 0.885 2.793 -0.490; C 0.724 1.716 0.582; H -0.072 3.056 -0.943; H 1.317 3.712 -0.086; H 1.532 2.457 -1.303; H 1.690 1.510 1.063; H 0.093 2.082 1.402; F -0.229 -0.227 -1.630"}}, {"species": "HCl", "name": "hydrogen chloride", "formula": "HCl", "smiles": "Cl", "spin": "singlet"}], "run_times": ["search over shapes, conformers and spins, with the learned potential OrbMol-v2, 4 runs (2 to 16 atoms): 9 to 121 s each on 4 vCPUs (AMD EPYC, Intel Xeon).", "PBE0-D3(BJ) relaxations and vibrations, in the DFT code, 2 runs (16 atoms): 59 to 151 s each on 8 vCPUs (AMD EPYC, Intel Xeon).", "single points in four functionals, with PBE0's charges and bond orders, in the DFT code, 3 runs (16 to 18 atoms): 39 to 72 s each on 8 vCPUs (AMD EPYC).", "PBE0-D3(BJ) relaxations and vibrations, in the DFT code, 2 runs (2 atoms): 4 s each on 4 vCPUs (AMD EPYC).", "single points in four functionals, with PBE0's charges and bond orders, in the DFT code, 2 runs (2 atoms): 8 to 9 s each on 4 vCPUs (AMD EPYC).", "CCSD(T) in a triple-zeta basis, and MP2 in a quadruple-zeta one, in the DFT code, 3 runs (16 to 18 atoms): 56 to 173 s each on 16 vCPUs (AMD EPYC).", "CCSD(T) in a triple-zeta basis, and MP2 in a quadruple-zeta one, in the DFT code, 2 runs (2 atoms): 3 s each on 4 vCPUs (AMD EPYC).", "search for the saddle point, with the learned potential OrbMol-v2 (18 atoms): 459 s on 4 vCPUs (AMD EPYC).", "PBE0-D3(BJ) saddle search and vibrations, in the DFT code (18 atoms): 79 s on 8 vCPUs (AMD EPYC)."]}